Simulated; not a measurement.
{"series": "Single impacts of Ar at 75 eV on a rearranged form of amorphous Si₃N₄ with NH₂ and NH, along the normal", "what_changes": "the aim", "about": "These values are gathered from the members' own records, and the series may have further members that aren't given here. A pair of members is compared in the methods that have both. The methods disagree on it if two put it in opposite orders, each by more than any stated margin, and it's otherwise too close to tell if one is within that margin. Signs are counted likewise. A percentage is null where the mean size is within the margin. Agreement between methods doesn't show that they're right.", "quantities": [{"quantity": "the share of its energy that the projectile takes away, in %", "methods_and_checks": ["Each value is from one trajectory of a neutral atom into a slab at rest, by Born–Oppenheimer dynamics in VASP in the functional that is named. It hasn't been checked against measurements. The periodic cells are small, which can change what leaves and the damage. Such cells were tested against much larger ones with Ar, on a learned potential. Where either cell lost an atom off its top, both lost as many in about 70%. The counts of broken bonds differed by 28% of their mean. Bonds are judged by distance."], "members": [{"member": "a point 0.1 Å from the highest Si atom", "note": "In r²SCAN: The Ar is reflected, and keeps 1.44 eV (1.9% of its energy). Knocked off the top: H. Once relaxed, atoms of the slab that have moved by over 1 Å: 2 Si, 5 N and 8 H (the deepest began 5.8 Å beneath the host's top), of which 2 took a like atom's place. The furthest move is 4.16 Å. Bonds between its remaining atoms that are broken: 11 Si–N and 1 N–H. New ones: 12 Si–N and 1 N–H (1.02 to 1.98 Å). Its own record lists a doubt.", "r²SCAN": 1.9}, {"member": "a point 0.1 Å from the middle of the widest gap between the top atoms", "note": "In r²SCAN: The Ar is reflected, and keeps 2.61 eV (3.5% of its energy). Knocked off the top: H. Knocked out through the back: N. The impact reaches the slab's back, so the slab wasn't relaxed. Its own record lists a doubt.", "r²SCAN": 3.5}, {"member": "point 1 of an evenly scattered sequence", "note": "In r²SCAN: The Ar hasn't left by the end, when it's 5.2 Å beneath the host's top, with 0.2 eV of kinetic energy. Nothing leaves within 541 fs. The impact reaches the slab's back, so the slab wasn't relaxed. Its own record lists a doubt.", "r²SCAN": 0.0}]}, {"quantity": "the projectile's greatest depth beneath the host's highest atom, in Å", "methods_and_checks": ["Each value is from one trajectory of a neutral atom into a slab at rest, by Born–Oppenheimer dynamics in VASP in the functional that is named. It hasn't been checked against measurements."], "members": [{"member": "a point 0.1 Å from the highest Si atom", "note": "Its own record lists a doubt.", "r²SCAN": 1.05}, {"member": "a point 0.1 Å from the middle of the widest gap between the top atoms", "note": "Its own record lists a doubt.", "r²SCAN": 6.33}, {"member": "point 1 of an evenly scattered sequence", "note": "Its own record lists a doubt.", "r²SCAN": 5.6}]}, {"quantity": "the greatest kinetic energy of any of the slab's atoms, in eV", "methods_and_checks": ["Each value is from one trajectory of a neutral atom into a slab at rest, by Born–Oppenheimer dynamics in VASP in the functional that is named. It hasn't been checked against measurements."], "members": [{"member": "a point 0.1 Å from the highest Si atom", "note": "Its own record lists a doubt.", "r²SCAN": 17.57}, {"member": "a point 0.1 Å from the middle of the widest gap between the top atoms", "note": "Its own record lists a doubt.", "r²SCAN": 24.54}, {"member": "point 1 of an evenly scattered sequence", "note": "Its own record lists a doubt.", "r²SCAN": 21.24}]}, {"quantity": "the potential energy at the step with the greatest force on the projectile, in eV", "methods_and_checks": ["Single points in VASP on structures from one r²SCAN trajectory for each member, counted from the slab at rest and the projectile far away. All the methods share those structures, and what an impact leaves is partly chance, so their agreement doesn't make a jump between members a trend. No such energy has been checked against a measurement."], "members": [{"member": "a point 0.1 Å from the highest Si atom", "note": "Its own record lists a doubt.", "r²SCAN": 27.52, "r²SCAN+rVV10": 27.28, "PBEsol": 26.24, "RPBE": 27.91}, {"member": "a point 0.1 Å from the middle of the widest gap between the top atoms", "note": "Its own record lists a doubt.", "r²SCAN": 22.13, "r²SCAN+rVV10": 21.89, "PBEsol": 20.79, "RPBE": 22.47}, {"member": "point 1 of an evenly scattered sequence", "note": "Its own record lists a doubt.", "r²SCAN": 29.62, "r²SCAN+rVV10": 29.39, "PBEsol": 28.52, "RPBE": 30.45, "HSE06": 29.63}], "agreement": {"margin": 0.2, "all methods": {"on_each_member's_sign": {"agree": 3, "disagree": 0}, "on_each_pair's_order": {"agree": 3, "disagree": 0}}, "r²SCAN+rVV10 against r²SCAN": {"on_each_member's_sign": {"agree": 3, "disagree": 0}, "on_each_pair's_order": {"agree": 3, "disagree": 0}, "mean_difference": -0.237, "mean_absolute_difference_as_percent_of_the_mean_size": 0.9, "mean_absolute_difference_in_changes_between_members_as_percent_of_their_mean_size": 0.1}, "PBEsol against r²SCAN": {"on_each_member's_sign": {"agree": 3, "disagree": 0}, "on_each_pair's_order": {"agree": 3, "disagree": 0}, "mean_difference": -1.24, "mean_absolute_difference_as_percent_of_the_mean_size": 4.7, "mean_absolute_difference_in_changes_between_members_as_percent_of_their_mean_size": 3.2}, "RPBE against r²SCAN": {"on_each_member's_sign": {"agree": 3, "disagree": 0}, "on_each_pair's_order": {"agree": 3, "disagree": 0}, "mean_difference": 0.52, "mean_absolute_difference_as_percent_of_the_mean_size": 2.0, "mean_absolute_difference_in_changes_between_members_as_percent_of_their_mean_size": 6.5}}}]}